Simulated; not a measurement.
{"formula": "Ni(H2PO4)2·2H2O", "space_group": "P2_1/c", "property": "relaxed structure and formation energy", "method": {"name": "r²SCAN+U+rVV10 (U = 2.4 eV on Ni)", "program": "dft", "known_error": "On oxides and halides with a U in our tests, it missed measured formation enthalpies by 0.03 eV per atom and volumes by 2% on average. Its competing phases and elements may have used one too. Put on one zero, their energies agreed within 0.13 meV per atom in nine of ten, but about one magnetic run in fifty ended in another state."}, "notes": ["A learned potential took the relaxation's first steps, and DFT finished it. No distortion of lower symmetry was looked for, except any that an order of spins or orbitals brings, so the crystal may be unstable against one.", "The hull is built from a list of measured and predicted phases of these elements, in the same method. Most of those were relaxed by a learned potential and then loosely by DFT, which in a few left the potential's cell as it was.", "The energies of the metals with a U, and of O₂, F₂ and Cl₂, each have a shift that is fitted to measured formation enthalpies.", "The formation energy leaves out zero-point energy, which matters with so much hydrogen.", "A label such as H1 counts that element's sites, in the structure's order.", "The formation energy is relative to Ni's fitted energy, H₂ molecules, black P (measured enthalpies usually start from red P or else from white P, which lies higher) and O₂'s fitted energy.", "Our list of phases has no other structure of this formula, so none was compared.", "In our tests on oxides of divalent Mn or Ni, the gap in r²SCAN with a U was mostly too narrow, by up to 1.8 eV.", "r²SCAN+U+rVV10 can choose the wrong magnetic order, or give one to a crystal that really has none."], "structure": {"cell": {"a": 5.211, "b": 9.792, "c": 8.569, "beta": 124.29}, "sites": [["Ni", "2a", 0, 0, 0], ["H", "4e", 0.1199, 0.2209, 0.5095], ["H", "4e", 0.4126, 0.5755, 0.3393], ["H", "4e", 0.4244, 0.0487, 0.7323], ["H", "4e", 0.4641, 0.611, 0.1017], ["P", "4e", 0.0986, 0.7156, 0.8387], ["O", "4e", 0.0127, 0.1678, 0.8578], ["O", "4e", 0.1325, 0.6306, 0.3631], ["O", "4e", 0.1393, 0.1651, 0.6154], ["O", "4e", 0.4167, 0.6431, 0.9777], ["O", "4e", 0.462, 0.0363, 0.2047]], "relaxed_in": "r²SCAN+U+rVV10 (U = 2.4 eV on Ni)", "before_relaxation": {"source": "a calculated one from the Materials Project", "space_group": "P2_1/c", "cell": {"a": 5.203, "b": 9.806, "c": 8.55, "beta": 124.25}, "sites": [["Ni", "2a", 0, 0, 0], ["H", "4e", 0.1267, 0.2239, 0.5109], ["H", "4e", 0.4107, 0.5747, 0.3389], ["H", "4e", 0.4246, 0.0513, 0.7334], ["H", "4e", 0.4577, 0.6088, 0.1031], ["P", "4e", 0.0942, 0.7161, 0.838], ["O", "4e", 0.0149, 0.1679, 0.8581], ["O", "4e", 0.1322, 0.6306, 0.3625], ["O", "4e", 0.1487, 0.1687, 0.6188], ["O", "4e", 0.4081, 0.6425, 0.9784], ["O", "4e", 0.4633, 0.0345, 0.2048]]}}, "values": {"formation_energy_eV_per_atom": -1.591, "energy_above_hull_meV_per_atom": 0, "band_gap_eV": 4.79, "gap_is_direct": false, "least_direct_gap_eV": 4.83, "density_g_per_cm3": 2.65, "volume_Å3_per_atom": 8.6, "magnetic_order": "antiferromagnetic", "kind_of_order_is_decided_in_this_method": true, "net_moment_μB_per_formula_unit": 0.0, "dimensions_of_bonding": 2, "is_polar": false, "nearest_neighbours_Å": {"H–O": 0.99, "P–O": 1.51, "Ni–O": 2.06}, "neighbours": {"Ni": "6 O (2 at 2.06, 2 at 2.07 and 2 at 2.10 Å) [NiO₆ octahedron]", "H1, H2, H3 and H4": "1 O at 0.99 to 1.01 Å, facing 1 O at 1.54 to 1.68 Å (O–H···O 160 to 172°)", "P": "4 O at 1.51 to 1.58 Å", "O1 and O2": "1 P at 1.51 to 1.52 Å and 1 Ni at 2.07 to 2.10 Å (P–O–Ni 129 to 141°)", "O3 and O4": "1 H at 1.00 to 1.01 Å and 1 P at 1.56 to 1.58 Å", "O5": "2 H at 0.99 and 1.00 Å (102° apart) and 1 Ni at 2.06 Å"}, "lowest_mixture_of_other_formulas": [{"formula": "Ni(H3PO4)2(H2PO4)2", "space_group": "P-1", "share_of_atoms": 0.454, "formation_energy_eV_per_atom": -1.724, "structure_is_by_analogy": true}, {"formula": "Ni3(PO4)2·8H2O", "space_group": "C2/m", "share_of_atoms": 0.407, "formation_energy_eV_per_atom": -1.43, "structure_is_from": "the Materials Project"}, {"formula": "(H3PO4)2·H2O", "space_group": "P2_1/c", "share_of_atoms": 0.139, "formation_energy_eV_per_atom": -1.584, "structure_is_from": "the Materials Project"}], "energy_above_that_mixture_meV_per_atom": -6}, "notes_on_the_results": {"notes": ["Through its 6 O, Ni shares corners with 4 P. Through its 4 O, P shares corners with 2 Ni.", "The strongest bonds, judged by their lengths, form layers, and the shortest contact between those is H–O at 1.65 Å. Between atoms other than H it is O–O at 2.64 Å.", "The relaxed crystal is itself among the listed phases, one from the Materials Project, and the Materials Project or the COD lists a sample in its space group.", "Occupations of the d shells' natural orbitals, out of 1 for each spin, with U = 2.4 eV on Ni: Ni, majority 1.00 × 4, 0.99 and minority 1.00 × 3, 0.12, 0.11.", "The band gap is indirect, from the zone-boundary point k = (0.5, 0, 0) to the zone-boundary point k = (0.5, 0.5, −0.5). The least direct gap lies at the zone-boundary point k = (0.5, 0, 0). Here k is in the reciprocal axes of the conventional cell."]}, "run_times": {"relaxation_and_ground_state": ["The learned potential PET-OMat, first guess at the structure, which DFT may not use (42 atoms): 16 s on 4 vCPUs (AMD EPYC).", "r²SCAN+U+rVV10 single point, 11 runs (spin-polarised): from 8 s (42 atoms, 16 k-points, light settings) to 19 s (84 atoms, 12 k-points, light settings) on 16 vCPUs (AMD EPYC), summing to 2.5 min.", "r²SCAN+U+rVV10 single point (42 atoms, 16 k-points, light settings): 16 s on 4 vCPUs (AMD EPYC).", "r²SCAN+U+rVV10 relaxation, 3 runs (42 atoms, spin-polarised): from 24 s (108 k-points, 2 steps) to 47 s (36 k-points, 13 steps) on 16 vCPUs (AMD EPYC), summing to 1.9 min.", "r²SCAN+U+rVV10 single point with band energies, 2 runs (42 atoms, 108 k-points, spin-polarised): 41 s (bands at 68 k-points) and 61 s (bands at 109 k-points) on 16 vCPUs (AMD EPYC).", "Together these used 99 vCPU-minutes."]}}